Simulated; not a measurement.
{"formula": "SrPd4O8", "space_group": "R-3m", "property": "orbital make-up of the electronic states", "method": {"name": "r²SCAN, with Löwdin's projections of the states", "program": "our DFT code", "known_error": "In our tests on 61 crystals, our DFT code and VASP agreed within 0.05 eV on a centre and 1 point on a share nine times in ten, but another choice of orbitals often changes a share by 10 to 60% of itself, and typically moves a centre by 0.1 eV, or by 0.3 for an early metal's d and 0.7 for a metal's p."}, "notes": ["Our DFT code projects the states on free atoms' orbitals, made orthogonal by Löwdin's method, and our own script averages over energy, so counts and shares are approximate.", "A shell's centre is the mean energy of the middle 80% of its filled states, over all its element's atoms, and its marks are the means around their 10% and 90% points. Its count includes its share of the bonds, so a formally empty shell has one too.", "What a shell has below the lowest energy that is counted, as in the 2s bands of N, O and F, is left out, so its count can be short.", "Energies are from the valence-band top, and states are counted down to −12 eV. A shell may have gaps between its marks, so its centre is a mean and needn't be a level. Weight in a distant band can pull a mark far out, and the centre too.", "The shares of the highest filled and the lowest empty state are means over any states that are degenerate with them. Those within 0.3 eV can differ, since a flatter band nearby can outweigh that state.", "The rest of the states lies in shells that aren't named, such as most elements' outer s, or in no orbital, as between the atoms. Most metals' empty p shells aren't projected on, so their neighbours' counts and shares take in part of that weight.", "The empty d shell of Sr is projected on for the shares, and not for the counts.", "The d shell of Sr is wide enough to take in part of the neighbours' states, so its weight in the filled states can be too high.", "The remaining notes are on the crystal's structure and ground state.", "r²SCAN can choose the wrong magnetic order, or give one to a crystal that really has none."], "caution": "The crystal's structure or ground state is in some doubt; see the notes after the results.", "structure": {"cell": {"a": 6.192, "c": 17.914}, "sites": [["Sr", "3a", 0, 0, 0], ["Pd", "3b", 0, 0, 0.5], ["Pd", "9d", 0.5, 0, 0.5], ["O", "6c", 0, 0, 0.2213], ["O", "18h", 0.1535, 0.8465, 0.108]], "relaxed_in": "r²SCAN", "starting_structure": "a calculated one from the Alexandria database"}, "values": {"filled_shells": {"Pd 4d": {"electrons_per_atom": 8.0, "centre_eV": -4.3, "lower_mark_eV": -7.2, "upper_mark_eV": -1.5}, "O 2p": {"electrons_per_atom": 4.9, "centre_eV": -4.34, "lower_mark_eV": -7.1, "upper_mark_eV": -1.9}}, "shares_within_0.3_eV_of_the_valence_band_top_percent": {"Pd 4d": 47, "O 2p": 46, "Sr 4d": 2, "the rest": 6}, "shares_within_0.3_eV_of_the_conduction_band_bottom_percent": {"O 2p": 46, "Pd 4d": 45, "Sr 4d": 2, "the rest": 8}, "shares_of_the_highest_filled_state_percent": {"O 2p": 48, "Pd 4d": 45, "Sr 4d": 2, "the rest": 5}, "shares_of_the_lowest_empty_state_percent": {"Pd 4d": 46, "O 2p": 43, "Sr 4d": 2, "the rest": 8}}, "ground_state": {"method": "r²SCAN", "program": "our DFT code", "energy_above_hull_meV_per_atom": 70, "magnetic_order": "antiferromagnetic"}, "notes_on_the_results": {"notes": ["The remaining notes are on the crystal's structure and ground state.", "Without a U, the gap in r²SCAN of a compound with moments on an open d shell can be several times too narrow."]}, "run_times": {"this_property": ["Our DFT code, r²SCAN single point with density of states, 2 runs (26 atoms, 108 k-points, 600-point k-mesh for the density of states, spin-polarised): 93 to 97 s each on 16 vCPUs (AMD EPYC).", "Of these, the runs added for the analysis of the shells (methods run: r²SCAN) used 26 vCPU-minutes.", "Of these, the runs added for the analysis of the band edges (methods run: r²SCAN) used 25 vCPU-minutes.", "A calculation may also rest on runs that weren't added for it."]}}